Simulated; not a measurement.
{"material": "amorphous SiO₂/largely crystalline HfO₂ with an oxide layer of 50% Ce and 50% Li", "family": "dipole layers between amorphous silica and largely crystalline hafnia", "design": {"dopant": "Li", "codopant": "Ce", "share": 50}, "added_cations_1e14_per_cm2": {"Ce": 3.63, "Li": 3.63}, "method": "Learned potentials made this structure. NEP89 quenched the two films, and PET-MAD relaxed them, and then, with every mass set to 25 u, melted the middle of the stack at 5000 K, held it at 3200 K for 4.5 ps, cooled it to 1400 K in 9 ps and then to 100 K, and relaxed it. r²SCAN at 500 eV (PAW, Γ point, dipole correction) then relaxed it for up to 12 steps, towards 0.12 eV/Å. Atoms tagged 0 stayed where the potentials put them, and those tagged 2 moved as one body. The undoped stacks' and crystalline oxides' values were calculated beforehand in the DFT code, with the same PAW files. A threshold shift is the vacuum step of a blank, which is the same stack with a layer of HfO₂, less this stack's.", "check_against_measurements": "This method missed its check: for six elements, differences between mean shifts were 0.32 V off, where 0.25 was allowed and predicting no change gives 0.44. That supports a large change's direction, and not its size. The other quantities are unchecked. No measured shift was compared for Ce. No measured shift was compared for Li.", "limits": "There is no silicon channel, gate metal or fixed charge, and the layer was put at the interface by hand. The potentials have no explicit long-range electrostatics. PET-MAD's energies favour large dipoles more than r²SCAN's do, so it probably exaggerates differences between layers. The slab's free faces can set its gap. The melt's height is fixed by an assumed volume for each oxide, which the added thickness mostly repeats.", "note": "This is one small glass. Its step scatters from glass to glass by 0.6 to 1.2 V, depending on the layer, so only the mean of many is a prediction. A state's shares are as the DFT code divides it among the atoms, and another division would give other shares.", "zero_of_the_shifts": "The blank only adds HfO₂ to HfO₂, which should shift nothing, yet its vacuum step lies 0.26 ± 0.05 V from that of the stack with no layer, for an unknown cause. So the zero of these shifts is unsure by about that much, and those from the blank were mostly more negative than the measured ones.", "threshold_shift_of_all_cells_V": {"mean": -0.729, "standard_error": 0.064, "cells": 121, "mean_from_the_stack_with_no_layer": -0.467}, "r2SCAN": {"vacuum_step_hafnia_less_silica_eV": -0.566, "slab_gap_eV": 1.594, "highest_filled_state_shares": {"O": 0.9, "Si": 0.0, "Hf": 0.05, "Ce": 0.04, "Li": 0.0}, "lowest_empty_state_shares": {"O": 0.03, "Si": 0.0, "Hf": 0.0, "Ce": 0.97, "Li": 0.0}, "threshold_shift_V": -0.851, "largest_force_left_eV_per_angstrom": 0.079, "dopants": {"Ce": {"effective_coordination_number": 5.36, "oxygen_bond_angstrom": 2.234, "share_of_its_oxygens_on_Si": 0.62, "share_of_its_oxygens_on_Hf": 0.43}, "Li": {"effective_coordination_number": 3.38, "oxygen_bond_angstrom": 1.983, "share_of_its_oxygens_on_Si": 0.81, "share_of_its_oxygens_on_Hf": 0.25}}, "Si_O_Si_bridges": 40, "oxygens_on_one_Si": 17, "O_O_bonds": 0}, "structure_from_the_learned_potentials": {"cell_angstrom": [10.5, 10.5, 29.0], "elements": "O O O O O O Si O O O O O Si Si O O Si O O Si O O Si Si O O O Si O Si Si O O O O O Si O O O Si O O Si Si Si O Si Si Si Si Si O O Si Si O O O O O Si O O Si O O O O O O O Hf O Hf Hf O Hf Hf Hf O Hf O O O O O O O Hf Hf O Hf Hf O O O O Hf O O O Hf O O O O Hf O O O O O Hf O O O Hf Hf Hf O Hf O O O Hf Hf O O O O O O O O O O Hf Hf O O O Hf O Ce Ce O O Li O Ce Ce O O O Li Li Li O O O O", "tags": "110111010000111101000011111101010110011010100010111110011111100110000001211121212222122121212111212211212112111221112111122221221122122221211122111111111111111111", "positions_angstrom": [[0.381, 4.712, 10.762], [4.727, 1.712, 13.313], [5.738, 10.232, 6.529], [3.8, 5.933, 13.711], [2.686, 3.972, 12.482], [4.628, 1.164, 10.736], [6.43, 6.566, 7.757], [1.882, 6.514, 11.971], [1.25, 0.537, 7.642], [0.655, 1.933, 5.522], [3.642, 8.702, 6.967], [6.142, 5.999, 9.279], [9.549, 4.693, 11.824], [5.058, 6.732, 10.306], [10.059, 1.29, 9.308], [5.888, 10.074, 12.445], [0.728, 7.141, 8.158], [2.252, 1.877, 9.676], [9.621, 7.134, 5.612], [8.644, 1.46, 8.496], [10.139, 5.967, 7.916], [3.02, 0.403, 5.849], [3.022, 3.412, 16.165], [0.363, 8.899, 15.693], [6.69, 7.99, 13.997], [9.011, 0.55, 13.269], [4.377, 8.826, 15.321], [3.124, 5.514, 12.323], [0.461, 9.756, 5.416], [6.652, 8.639, 12.531], [0.999, 1.764, 8.679], [4.278, 5.637, 11.165], [2.16, 6.698, 7.506], [0.879, 7.299, 9.744], [7.937, 4.579, 11.254], [4.944, 6.432, 7.043], [1.363, 0.512, 6.026], [7.835, 2.501, 9.459], [9.447, 2.873, 11.708], [7.773, 0.113, 8.27], [3.377, 0.686, 9.855], [8.379, 9.39, 6.1], [5.377, 6.429, 16.176], [7.14, 9.61, 7.157], [4.124, 10.233, 6.907], [3.674, 7.267, 7.678], [6.843, 2.067, 11.798], [10.28, 2.947, 6.507], [0.609, 6.333, 10.997], [9.47, 9.514, 12.979], [1.862, 9.892, 12.073], [7.957, 2.916, 11.024], [1.845, 0.91, 12.692], [0.056, 8.493, 7.563], [9.87, 8.713, 6.11], [5.542, 1.143, 12.071], [0.3, 9.387, 12.042], [2.794, 9.088, 13.108], [8.232, 8.848, 12.141], [9.769, 8.81, 14.439], [7.237, 9.046, 17.374], [9.252, 5.818, 6.559], [8.962, 2.128, 7.045], [6.026, 7.648, 11.304], [8.743, 1.402, 14.658], [9.746, 4.379, 5.916], [3.961, 7.389, 9.273], [6.796, 8.162, 7.82], [7.65, 5.815, 6.965], [4.055, 0.388, 8.4], [0.745, 3.134, 7.822], [2.556, 9.969, 10.576], [5.156, 6.652, 22.053], [2.348, 2.568, 14.958], [6.99, 7.586, 15.974], [8.888, 5.7, 18.086], [5.155, 2.768, 23.527], [6.921, 8.274, 19.412], [3.406, 4.064, 23.157], [6.082, 2.434, 16.225], [1.656, 2.768, 23.529], [6.907, 9.315, 23.154], [10.406, 0.285, 21.768], [6.906, 2.814, 21.572], [3.677, 4.651, 18.86], [5.158, 8.02, 23.524], [5.156, 10.46, 23.579], [2.341, 4.869, 16.428], [3.404, 2.813, 21.572], [1.718, 5.512, 18.36], [3.406, 9.314, 23.154], [8.734, 9.392, 19.459], [6.904, 4.064, 23.156], [10.284, 2.925, 19.401], [5.088, 2.018, 19.883], [1.642, 1.589, 19.866], [3.406, 0.286, 21.765], [6.186, 3.932, 17.902], [8.654, 6.65, 22.054], [10.409, 8.065, 21.568], [3.39, 9.768, 17.858], [8.518, 4.108, 19.38], [10.406, 9.312, 23.156], [7.416, 2.343, 14.768], [3.407, 5.537, 21.767], [10.423, 4.28, 17.75], [4.56, 3.683, 15.716], [1.656, 6.65, 22.052], [8.632, 0.319, 15.828], [10.248, 1.537, 17.858], [4.892, 0.955, 16.005], [8.656, 8.019, 23.525], [8.656, 10.461, 23.583], [6.968, 2.737, 19.426], [1.723, 6.87, 19.957], [1.065, 7.446, 15.57], [10.407, 2.812, 21.574], [8.609, 0.141, 17.798], [10.439, 8.204, 19.472], [3.245, 2.862, 19.525], [8.537, 6.343, 16.107], [5.157, 1.401, 22.054], [3.407, 8.063, 21.57], [1.656, 5.21, 23.58], [5.156, 5.21, 23.581], [5.148, 5.738, 18.075], [1.656, 1.4, 22.056], [8.657, 2.77, 23.529], [7.128, 1.542, 17.783], [5.162, 6.807, 19.857], [8.652, 5.21, 23.582], [6.904, 5.536, 21.767], [1.464, 4.078, 19.739], [6.91, 8.065, 21.569], [1.656, 8.019, 23.523], [6.908, 0.288, 21.766], [1.657, 10.46, 23.582], [3.503, 8.398, 19.404], [10.405, 4.064, 23.158], [2.856, 2.454, 17.509], [5.286, 9.316, 19.6], [0.08, 6.767, 18.065], [8.658, 1.402, 22.057], [10.404, 5.536, 21.768], [0.928, 2.815, 13.163], [1.725, 0.3, 17.826], [6.998, 6.643, 18.11], [3.343, 6.992, 17.854], [10.028, 6.175, 14.769], [1.477, 10.092, 15.573], [3.282, 7.119, 15.404], [3.589, 0.154, 14.564], [10.301, 9.244, 17.249], [8.761, 6.848, 19.893], [10.062, 2.324, 14.822], [10.493, 2.917, 16.468], [7.81, 6.512, 10.889], [4.113, 3.428, 13.732], [10.128, 4.691, 13.358], [8.637, 1.589, 19.919], [9.592, 6.471, 11.624], [1.575, 9.368, 19.532]]}, "structure_after_r2SCAN": {"cell_angstrom": [10.5, 10.5, 29.0], "elements": "O O O O O O Si O O O O O Si Si O O Si O O Si O O Si Si O O O Si O Si Si O O O O O Si O O O Si O O Si Si Si O Si Si Si Si Si O O Si Si O O O O O Si O O Si O O O O O O O Hf O Hf Hf O Hf Hf Hf O Hf O O O O O O O Hf Hf O Hf Hf O O O O Hf O O O Hf O O O O Hf O O O O O Hf O O O Hf Hf Hf O Hf O O O Hf Hf O O O O O O O O O O Hf Hf O O O Hf O Ce Ce O O Li O Ce Ce O O O Li Li Li O O O O", "tags": "110111010000111101000011111101010110011010100010111110011111100110000001211121212222122121212111212211212112111221112111122221221122122221211122111111111111111111", "positions_angstrom": [[0.263, 4.604, 10.627], [4.718, 1.608, 13.366], [5.738, 10.232, 6.529], [3.68, 5.528, 13.667], [2.58, 3.702, 12.287], [4.512, 0.965, 10.824], [6.43, 6.566, 7.757], [1.84, 6.28, 11.92], [1.25, 0.537, 7.642], [0.655, 1.933, 5.522], [3.642, 8.702, 6.967], [6.142, 5.999, 9.279], [9.5, 4.563, 11.766], [4.988, 6.633, 10.29], [10.057, 1.288, 9.302], [5.857, 9.962, 12.514], [0.728, 7.141, 8.158], [2.252, 1.864, 9.674], [9.621, 7.134, 5.612], [8.644, 1.46, 8.496], [10.139, 5.967, 7.916], [3.02, 0.403, 5.849], [2.823, 2.965, 16.077], [0.213, 8.486, 15.476], [6.652, 7.761, 13.928], [8.944, 0.293, 13.12], [4.216, 8.507, 15.029], [3.058, 5.24, 12.217], [0.461, 9.756, 5.416], [6.554, 8.492, 12.511], [0.999, 1.764, 8.679], [4.211, 5.47, 11.064], [2.16, 6.698, 7.506], [0.858, 7.236, 9.753], [7.861, 4.489, 11.277], [4.944, 6.432, 7.043], [1.363, 0.512, 6.026], [7.784, 2.487, 9.418], [9.372, 2.745, 11.628], [7.773, 0.113, 8.27], [3.314, 0.614, 9.827], [8.379, 9.39, 6.1], [5.186, 6.082, 16.004], [7.14, 9.61, 7.157], [4.124, 10.233, 6.907], [3.674, 7.267, 7.678], [6.769, 1.942, 11.732], [10.28, 2.947, 6.507], [0.559, 6.198, 10.947], [9.379, 9.257, 12.792], [1.741, 9.696, 11.838], [7.869, 2.837, 10.998], [1.724, 0.685, 12.511], [0.056, 8.493, 7.563], [9.87, 8.713, 6.11], [5.494, 1.025, 12.109], [0.187, 9.17, 11.825], [2.731, 8.886, 12.804], [8.102, 8.627, 11.977], [9.665, 8.488, 14.205], [7.078, 8.572, 17.21], [9.252, 5.818, 6.559], [8.962, 2.128, 7.045], [5.859, 7.549, 11.33], [8.661, 1.07, 14.554], [9.746, 4.379, 5.916], [3.961, 7.389, 9.273], [6.796, 8.162, 7.82], [7.65, 5.815, 6.965], [4.055, 0.388, 8.4], [0.745, 3.134, 7.822], [2.398, 9.864, 10.337], [4.955, 6.045, 21.88], [2.34, 2.181, 14.743], [6.872, 7.118, 15.841], [8.655, 5.131, 17.958], [4.954, 2.161, 23.353], [6.72, 7.73, 19.255], [3.204, 3.457, 22.983], [5.93, 2.023, 16.079], [1.455, 2.162, 23.355], [6.706, 8.708, 22.981], [10.205, -0.322, 21.595], [6.704, 2.207, 21.399], [3.496, 4.053, 18.6], [4.957, 7.413, 23.351], [4.954, 9.853, 23.405], [1.989, 4.346, 16.241], [3.202, 2.206, 21.398], [1.493, 4.948, 18.196], [3.205, 8.708, 22.981], [8.558, 8.83, 19.281], [6.702, 3.457, 22.983], [10.104, 2.364, 19.262], [4.895, 1.481, 19.681], [1.469, 1.009, 19.706], [3.205, -0.321, 21.591], [6.159, 3.471, 17.742], [8.452, 6.043, 21.881], [10.208, 7.458, 21.394], [3.152, 9.052, 17.609], [8.35, 3.542, 19.297], [10.205, 8.705, 22.982], [7.325, 1.993, 14.668], [3.206, 4.93, 21.594], [10.211, 3.736, 17.65], [4.382, 3.38, 15.855], [1.454, 6.043, 21.879], [8.525, -0.065, 15.67], [10.102, 0.996, 17.719], [4.651, 0.608, 15.928], [8.455, 7.412, 23.352], [8.454, 9.854, 23.41], [6.794, 2.189, 19.262], [1.536, 6.295, 19.784], [0.874, 7.013, 15.379], [10.205, 2.205, 21.401], [8.434, -0.352, 17.638], [10.231, 7.642, 19.322], [3.045, 2.314, 19.365], [8.367, 5.822, 15.966], [4.956, 0.794, 21.88], [3.206, 7.456, 21.396], [1.454, 4.603, 23.406], [4.954, 4.603, 23.408], [4.958, 5.18, 17.828], [1.454, 0.793, 21.882], [8.456, 2.163, 23.356], [6.944, 1.046, 17.582], [4.944, 6.194, 19.656], [8.451, 4.603, 23.409], [6.703, 4.929, 21.593], [1.29, 3.522, 19.606], [6.708, 7.458, 21.395], [1.454, 7.412, 23.35], [6.707, -0.319, 21.593], [1.455, 9.853, 23.408], [3.283, 7.775, 19.227], [10.204, 3.457, 22.985], [2.516, 1.932, 17.335], [5.06, 8.72, 19.428], [-0.149, 6.222, 17.903], [8.456, 0.795, 21.884], [10.202, 4.93, 21.595], [0.823, 2.569, 13.057], [1.548, -0.272, 17.681], [6.795, 6.145, 17.931], [3.117, 6.385, 17.658], [9.96, 5.701, 14.791], [1.373, 9.638, 15.369], [3.119, 6.847, 15.313], [3.438, -0.118, 14.358], [10.129, 8.775, 17.023], [8.546, 6.276, 19.734], [9.978, 1.999, 14.727], [10.482, 2.407, 16.404], [7.788, 6.492, 10.974], [3.925, 3.272, 13.722], [10.111, 4.471, 13.284], [8.431, 0.996, 19.723], [9.574, 6.342, 11.638], [1.374, 8.792, 19.376]]}, "run_times": ["melt and quench of 2 cells with the learned potential PET-MAD, 64 runs (162 atoms): 2,129 to 5,358 s each on 4 vCPUs (AMD EPYC, Intel Xeon).", "r²SCAN relaxation, 128 runs (162 atoms): 332 to 5,263 s each on 16 vCPUs (AMD EPYC, Intel Xeon).", "HSE06 single point, 4 runs (162 atoms): 456 to 1,578 s each on 16 vCPUs (AMD EPYC, Intel Xeon)."]}